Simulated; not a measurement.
{"material": "amorphous Al₃O₃N", "defect": "P in place of Al", "method": "These results are calculated by density functional theory, in the hybrid HSE06 unless a key names another functional. The film is modelled by 6 periodic cells, with no surface, which were chosen from 12 for a low energy and a wide gap. First the learned potential PET-MAD-S 1.6 quenched them from the melt at about 60 K/ps, with springs to keep hot anions from pairing. r²SCAN then aged each by keeping whichever of over 100 local disturbances lowered it, and r²SCAN+rVV10 relaxed it to zero stress. Plain r²SCAN then relaxed its atoms once more. Each site is a random Al atom of a cell. The film only relaxes about the defect, and isn't melted or annealed with it, so an impurity that was there during growth may be bonded otherwise. Our plane-wave PAW DFT code relaxed each charge at fixed volume and spin, first in r²SCAN (500 eV) from distorted starts and from the neighbouring charges' structures, and then in HSE06 (450 eV) from the best of those, at the k-point (¼, ¼, ¼), with Γ too for the band edges. Spin–orbit coupling and zero-point motion are left out. Charged cells have Kumagai and Oba's correction, and vertical levels that of Gake et al., both in our own code, with the film's dielectric constants from perturbation theory in r²SCAN, at Γ in one to three of its cells.", "known_error": "In our tests, mostly on vacancies, H and main-group guests in oxides and nitrides, a site's thermodynamic level in HSE06 moved by 0.05 eV in VASP at the same structures (root mean square), by 0.2 in a cell four times as large, and by 0.2 with 60% more starts, which moved a mean of six sites by 0.1. Most hardly moved, and a few by 1 eV or more. Those starts moved HSE06's vertical levels by 0.4 eV, and formation energies in both HSE06 and r²SCAN by 0.2, apart from two sites in Si₃N₄. Where we compared them, HSE06's gaps of such cells lay from about 1.5 eV under measured ones (SiO₂ and AlN) to about 1 over (Nb₂O₅), so whether a level near an edge is in a real film's gap isn't settled.", "check_against_measurements": "We found no measured level of an identified defect in an amorphous nitride. In HSE06, eleven vertical levels in amorphous oxides were 0.9 eV from measured absorption, photoemission and detrapping energies (root mean square), which misses our bar of 0.6, though an absorption also has the attraction that these leave out. The error in a change was 1.2 eV, against 2.1 for predicting none. HSE06's thermodynamic levels in two silicate glasses failed against redox potentials in melts: under 80% of pairs were in order, and changes were worse than predicting none. A melt compensates each charge and these cells don't, and the errors follow the defect's charge, by about 1 eV for each unit.", "definitions": "A level is the Fermi level at which two relaxed charges are equal in energy, whatever barrier lies between them. A vertical level keeps the atoms of its first charge, and has no attraction between electron and hole. Each method's edges are its own highest filled and lowest empty levels of the same cell with nothing added. They can be tail states, and they and the film's own traps can lie on the miscoordinated atoms that a fast quench leaves. U is the level at which a charge gains an electron less that at which it loses one. It is given only at sites where every carrier is on or beside the defect, and the spin on the P changes in both steps with no bond between anions made or broken, so its mean needn't be the difference of the mean levels. A carrier counts as spread if under about half of it lies in a sphere of 15 atoms' volume. So small a cell can't hold a shallow, hydrogen-like state. A state with no unpaired electron is spin-restricted. Each method has its own state of each charge, which is the lowest that it found, except that one with a spread carrier has to be 0.7 eV lower to count, and one with a carrier trapped elsewhere 0.5 eV. Charges that weren't tried can be lower, as the film itself can trap further carriers. A bond is any contact within 0.45 Å of the covalent radii's sum that no third atom bridges at over 80°. Formation energies have the Fermi level at the method's own valence edge, and exchange atoms with black P and fcc Al. They leave out what the glass itself gained, where undoing the defect shows a gain. If the P held all the change, its formal valence would be the charge plus 3. An atom's spin or share is that in its Voronoi cell.", "charges_tried": ["+2", "+1", "0", "−1"], "site": "5 of 6", "place_angstrom": [1.04, 0.52, 3.96], "bonds_of_the_Al_that_was_there_in_r2scan": "O at 1.76, O at 1.82, O at 1.82, N at 1.86 Å", "the_host_cells_atoms_by_number_of_bonds_in_r2scan": {"Al": {"4": 36, "5": 11, "6": 1}, "N": {"3": 1, "4": 15}, "O": {"2": 4, "3": 42, "4": 2}}, "structure_before_relaxing_made_from_the_r2scan_host": {"lattice_angstrom": [[10.747, 0.063, -0.013], [0.063, 10.607, -0.083], [-0.013, -0.084, 10.771]], "positions_angstrom": {"Al1": [4.97, 9.15, 8.51], "Al2": [7.06, 2.81, 0.68], "Al3": [4.66, 8.44, 1.82], "Al4": [0.0, 4.82, 3.97], "Al5": [10.38, 3.43, 6.96], "Al6": [1.44, 8.41, 1.84], "Al7": [4.09, 1.99, 5.47], "Al8": [0.85, 1.63, 9.69], "Al9": [5.42, 4.84, 6.06], "Al10": [10.29, 10.41, 0.1], "Al11": [6.52, 3.32, 3.67], "Al12": [8.09, 8.86, 5.52], "Al13": [4.03, 7.39, 6.82], "Al14": [5.73, 10.06, 4.16], "Al15": [8.5, 2.11, 8.92], "Al16": [7.48, 10.3, 1.66], "Al17": [2.21, 3.86, 5.64], "Al18": [1.38, 2.98, 1.75], "Al19": [2.85, 3.93, 10.62], "Al20": [6.45, 6.98, 9.17], "Al21": [5.55, 5.58, 1.44], "Al22": [3.93, 1.57, 8.52], "Al23": [3.11, 9.58, 5.5], "Al24": [1.36, 7.62, 8.22], "Al25": [2.93, 4.55, 7.99], "Al26": [8.13, 5.8, 4.82], "Al27": [8.09, 5.38, 10.43], "Al28": [6.74, 0.98, 6.61], "Al29": [8.04, 4.92, 7.69], "Al30": [2.77, 5.56, 2.85], "Al31": [5.24, 0.34, 0.28], "Al32": [8.39, 7.1, 2.32], "Al33": [9.85, 7.68, 10.35], "Al34": [8.19, 9.63, 8.49], "Al35": [1.31, 1.1, 6.67], "Al36": [2.24, 10.04, 9.14], "Al37": [3.59, 6.93, 9.96], "Al38": [9.07, 2.25, 4.69], "Al39": [5.78, 6.73, 4.04], "Al40": [5.72, 4.04, 9.25], "Al41": [9.47, 7.08, 7.56], "Al42": [1.74, 6.68, 5.58], "Al43": [10.71, 9.27, 6.23], "Al44": [2.51, 0.35, 1.35], "Al45": [9.08, 4.17, 2.27], "Al46": [4.35, 2.81, 2.24], "Al47": [9.7, 10.02, 3.06], "N48": [9.24, 5.75, 3.33], "N49": [5.91, 3.66, 1.81], "N50": [2.95, 3.99, 1.75], "N51": [4.0, 3.32, 9.25], "N52": [6.61, 4.83, 4.68], "N53": [4.24, -0.02, 9.52], "N54": [9.12, 3.63, 8.21], "N55": [8.16, 6.39, 8.83], "N56": [1.42, 10.25, 5.49], "N57": [4.75, 7.25, 8.58], "N58": [3.85, 3.96, 6.37], "N59": [9.0, 8.8, 7.11], "N60": [6.22, 5.45, 10.39], "N61": [1.72, 5.2, 4.48], "N62": [1.32, 0.25, -0.03], "N63": [2.1, 1.23, 8.31], "O64": [7.52, 2.08, 5.53], "O65": [9.13, 9.28, 9.92], "O66": [1.01, 9.34, 7.9], "O67": [10.09, 1.07, 3.94], "O68": [2.93, 7.86, 5.21], "O69": [4.04, 9.2, 6.99], "O70": [0.74, 9.66, 2.88], "O71": [10.42, 1.7, 6.7], "O72": [3.06, 9.29, 1.68], "O73": [5.86, 9.45, 1.0], "O74": [5.13, 6.57, 5.79], "O75": [7.7, 0.71, 8.09], "O76": [1.78, 1.45, 2.58], "O77": [8.43, 8.83, 2.4], "O78": [6.71, 9.99, 5.69], "O79": [4.35, 7.02, 0.79], "O80": [6.93, 2.8, 9.66], "O81": [8.91, 5.81, 6.4], "O82": [6.84, 1.05, 0.6], "O83": [5.02, 1.48, 6.99], "O84": [0.05, 3.76, 2.51], "O85": [1.3, 4.02, 7.21], "O86": [2.51, 6.42, 7.27], "O87": [9.2, 0.27, 1.57], "O88": [2.66, 5.43, 9.67], "O89": [10.09, 3.72, 5.17], "O90": [0.35, 7.38, 6.38], "O91": [10.68, 6.99, 8.93], "O92": [6.71, 6.59, 2.32], "O93": [8.23, 2.95, 3.2], "O94": [8.49, 3.98, 0.65], "O95": [4.47, 5.87, 3.07], "O96": [2.22, 2.11, 5.33], "O97": [6.73, 0.32, 3.23], "O98": [5.18, 8.48, 3.53], "O99": [2.46, 8.22, 9.53], "O100": [0.21, 8.56, 0.61], "O101": [9.58, 9.32, 4.72], "O102": [4.84, 2.6, 3.97], "O103": [6.29, 4.57, 7.62], "O104": [1.75, 6.79, 2.25], "O105": [9.85, 1.3, 9.79], "O106": [1.32, 3.09, -0.06], "O107": [6.67, 8.85, 8.88], "O108": [7.43, 7.43, 4.73], "O109": [4.07, 1.28, 1.29], "O110": [8.97, 6.67, 0.65], "O111": [4.11, 0.18, 4.8], "P112": [1.04, 0.52, 3.96]}}, "gap_in_hse06_ev": 4.52, "gap_in_r2scan_ev": 3.7, "levels": [{"charges": "+2/+1", "above_valence_edge_in_hse06_ev": 2.74, "below_conduction_edge_in_hse06_ev": 1.78, "above_valence_edge_in_r2scan_ev": 2.01}, {"charges": "+1/0", "above_valence_edge_in_hse06_ev": 1.88, "below_conduction_edge_in_hse06_ev": 2.64, "above_valence_edge_in_r2scan_ev": 1.19}, {"charges": "0/−1", "above_valence_edge_in_hse06_ev": 3.91, "below_conduction_edge_in_hse06_ev": 0.61, "above_valence_edge_in_r2scan_ev": 3.28}, {"charges": "+2/0", "above_valence_edge_in_hse06_ev": 2.31, "below_conduction_edge_in_hse06_ev": 2.21, "above_valence_edge_in_r2scan_ev": 1.6}], "vertical_levels": [{"from_charge": "+1", "to_charge": "+2", "above_valence_edge_in_hse06_ev": 0.01, "below_conduction_edge_in_hse06_ev": 4.51}, {"from_charge": "+1", "to_charge": "0", "above_valence_edge_in_hse06_ev": 3.94, "below_conduction_edge_in_hse06_ev": 0.59}, {"from_charge": "−1", "to_charge": "0", "above_valence_edge_in_hse06_ev": 1.9, "below_conduction_edge_in_hse06_ev": 2.62}], "u_by_charge_in_hse06_ev": {"+1": -0.85, "0": 2.03}, "states_in_hse06": [{"charge": "+2", "unpaired_electrons": 0, "lowest_of_the_charges_tried_at_fermi_levels": "below 2.31 eV", "formation_energy_in_r2scan_ev": 1.13, "correction_included_in_hse06_ev": 0.9, "bonds_of_the_added_P": "O at 1.55, O at 1.55, N at 1.62, O at 1.63 Å", "unpaired_electrons_tried_in_either_method": [0], "starts": {"HSE06": 1, "r²SCAN": 7}, "largest_force_ev_per_angstrom": 0.01, "relaxed_positions_of_atoms_that_moved_over_0.15_angstrom": {"Al16": [7.45, 10.19, 1.48], "Al23": [3.21, 9.62, 5.36], "Al35": [1.35, 1.2, 6.54], "Al38": [9.17, 2.27, 4.88], "Al47": [9.2, 10.08, 3.11], "N56": [1.45, 10.41, 5.15], "O66": [1.05, 9.41, 7.67], "O70": [0.57, 9.62, 2.9], "O71": [10.42, 1.75, 6.46], "O76": [1.66, 1.19, 2.74], "O77": [8.45, 8.72, 2.18], "O96": [2.37, 2.18, 5.4], "O97": [7.2, 0.01, 3.31], "O101": [9.48, 9.46, 4.76], "O111": [4.25, 0.21, 4.74], "P112": [0.82, 0.28, 3.8]}}, {"charge": "+1", "unpaired_electrons": 1, "carriers": "on or beside the defect", "formation_energy_in_r2scan_ev": 3.14, "correction_included_in_hse06_ev": 0.24, "bonds_of_the_added_P": "O at 1.59, O at 1.62, N at 1.69, O at 2.00 Å", "atoms_with_most_spin": [{"atom": "P112", "spin": 0.49}, {"atom": "O76", "spin": 0.18, "from_the_added_atom_angstrom": 2.0, "bonds": "Al at 1.76, Al at 1.78, P at 2.00 Å"}, {"atom": "N56", "spin": 0.14, "from_the_added_atom_angstrom": 1.7, "bonds": "P at 1.69, Al at 1.89, Al at 1.91, Al at 2.00 Å"}], "unpaired_electrons_tried_in_either_method": [1], "starts": {"HSE06": 1, "r²SCAN": 12}, "largest_force_ev_per_angstrom": 0.026, "relaxed_positions_of_atoms_that_moved_over_0.15_angstrom": {"Al38": [9.23, 2.24, 4.84], "O67": [10.34, 1.04, 3.92], "O71": [10.38, 1.78, 6.49], "O76": [1.62, 1.39, 2.37], "O93": [8.35, 2.89, 3.29], "P112": [1.03, 0.31, 3.94]}}, {"charge": "0", "unpaired_electrons": 0, "carriers": "on or beside the defect", "lowest_of_the_charges_tried_at_fermi_levels": "above 2.31 eV and below 3.91 eV", "formation_energy_in_r2scan_ev": 4.33, "bonds_of_the_added_P": "O at 1.52, N at 1.71, O at 1.74, Al at 2.36 Å", "other_minima": [{"uncorrected_energy_over_this_in_hse06_ev": 0.15, "unpaired_electrons": 0}], "unpaired_electrons_tried_in_either_method": [0, 2], "starts": {"HSE06": 2, "r²SCAN": 19}, "largest_force_ev_per_angstrom": 0.02, "relaxed_positions_of_atoms_that_moved_over_0.15_angstrom": {"Al5": [10.38, 3.59, 7.05], "Al6": [1.49, 7.95, 1.81], "Al7": [4.09, 2.15, 5.54], "Al16": [7.57, 10.24, 1.79], "Al17": [2.22, 4.13, 5.66], "Al18": [1.38, 2.82, 1.79], "Al24": [1.36, 7.61, 8.01], "Al27": [8.19, 5.26, 10.31], "Al30": [2.81, 5.36, 2.74], "Al32": [8.39, 6.92, 2.19], "Al35": [1.3, 1.33, 6.54], "Al38": [9.11, 2.34, 4.89], "Al42": [1.36, 7.16, 4.79], "Al44": [2.52, 0.15, 1.33], "Al46": [4.41, 2.66, 2.27], "Al47": [10.0, 9.35, 2.89], "N50": [2.97, 3.73, 1.81], "N54": [9.11, 3.74, 8.34], "N56": [1.35, 10.46, 5.23], "N61": [1.68, 5.34, 4.34], "O64": [7.59, 2.11, 5.69], "O66": [1.08, 9.37, 7.68], "O67": [10.42, 1.53, 4.06], "O70": [0.62, 7.99, 3.37], "O71": [10.38, 1.84, 6.71], "O72": [2.94, 9.09, 1.77], "O76": [1.67, 1.16, 2.65], "O77": [8.46, 8.64, 2.31], "O79": [4.46, 7.04, 0.67], "O87": [9.34, 0.11, 1.72], "O89": [10.06, 3.88, 5.27], "O90": [0.33, 7.47, 6.22], "O96": [2.27, 2.34, 5.39], "O100": [0.16, 8.56, 0.84], "O101": [9.53, 9.53, 4.67], "O104": [1.95, 6.34, 1.61], "O109": [4.07, 1.09, 1.39], "O110": [9.06, 6.55, 0.56], "P112": [0.66, 0.34, 3.8]}}, {"charge": "−1", "unpaired_electrons": 1, "carriers": "on or beside the defect", "lowest_of_the_charges_tried_at_fermi_levels": "above 3.91 eV", "formation_energy_in_r2scan_ev": 7.61, "correction_included_in_hse06_ev": 0.09, "bonds_of_the_added_P": "O at 1.57, N at 1.72, Al at 2.41 Å", "atoms_with_most_spin": [{"atom": "P112", "spin": 0.56}], "unpaired_electrons_tried_in_either_method": [1], "starts": {"HSE06": 1, "r²SCAN": 29}, "largest_force_ev_per_angstrom": 0.032, "relaxed_positions_of_atoms_that_moved_over_0.15_angstrom": {"Al5": [10.4, 3.63, 7.19], "Al6": [1.54, 8.06, 1.85], "Al7": [4.08, 2.14, 5.54], "Al8": [0.8, 1.59, 9.4], "Al11": [6.42, 3.46, 3.57], "Al16": [7.6, 10.25, 1.86], "Al17": [2.21, 4.11, 5.65], "Al18": [1.29, 2.93, 1.54], "Al23": [3.01, 9.7, 5.61], "Al27": [8.25, 5.25, 10.24], "Al30": [2.79, 5.39, 2.69], "Al31": [5.37, 0.3, 0.34], "Al32": [8.42, 6.93, 2.19], "Al35": [1.38, 1.3, 6.65], "Al36": [2.26, 9.99, 8.99], "Al42": [1.37, 7.15, 4.83], "Al44": [2.48, 0.28, 1.17], "Al47": [10.02, 9.38, 2.99], "N50": [2.93, 3.82, 1.66], "N53": [4.42, -0.01, 9.55], "N54": [9.06, 3.81, 8.44], "N56": [1.24, 10.37, 5.51], "N61": [1.67, 5.32, 4.33], "N62": [1.3, 0.19, -0.26], "N63": [2.31, 1.08, 8.18], "O64": [7.74, 2.05, 5.77], "O67": [10.45, 1.45, 4.33], "O68": [2.84, 8.0, 5.24], "O70": [0.66, 8.03, 3.42], "O71": [10.7, 1.92, 7.51], "O76": [1.56, 1.37, 2.16], "O77": [8.49, 8.63, 2.36], "O79": [4.52, 7.09, 0.69], "O82": [6.97, 1.02, 0.76], "O85": [1.32, 4.19, 7.25], "O87": [9.37, 0.12, 1.81], "O89": [10.09, 3.75, 5.35], "O96": [2.24, 2.31, 5.43], "O97": [6.76, 0.21, 3.39], "O100": [0.19, 8.61, 0.9], "O104": [2.0, 6.46, 1.62], "O105": [9.78, 1.37, 9.98], "O106": [1.3, 3.07, -0.29], "O110": [9.09, 6.55, 0.55], "P112": [0.77, 0.29, 4.01]}}]}